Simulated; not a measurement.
{"formula": "Fe2ZrGa", "space_group": "Pmma", "property": "magnetocrystalline anisotropy and orbital moments", "method": {"name": "r²SCAN with spin–orbit coupling, in the projected form, by second variation, summed by tetrahedra, without the spins' canting", "program": "dft", "known_error": "On 20 ferromagnetic metals in our tests, given their measured structures and orders, it had the measured easy direction for 16 and the anisotropy constant within a factor of two for 10, but another order can reverse its sign. r²SCAN has no unique form for spins that can tilt. On 60 random magnets with small cells, in the DFT code but with smearing, older PAW data and coarser k-meshes, the spin–orbit part in its multicollinear form, which we trust less, differed from the projected form's by a median of 21%, and had the other sign for 6."}, "notes": ["In the calculated order, spins are parallel out to 4.85 Å, and opposed in all of the Fe2–Fe2 pairs at 5.51 Å and in none of the Fe1–Fe2 pairs at 6.09 Å. An element's sites are numbered as they come in the structure. The real crystal's pattern can be another.", "The anisotropy is for 0 K, and includes the dipolar energy. We haven't tested the orbital moments against measurements.", "The remaining notes are on the crystal's structure and ground state.", "r²SCAN puts the magnetic metals Cr, Fe and Co too low in energy beside many of their compounds, so one that has been made can seem unstable, most of all where that element is among its competing phases.", "r²SCAN can give a metal moments that are too large, or that the real one lacks, and can choose the wrong order."], "values": {"anisotropy_constant_MJ_per_m3": 0.6, "anisotropy_energy_meV_per_magnetic_atom": 0.11, "easy_axis": "c", "hard_axis": "b", "direction_is_clear_of_the_k_point_error": true, "orbital_moments_μB": {"spins along c": {"Fe1": 0.047, "Fe2": 0.049, "Zr": -0.012, "Ga": 0.0}, "spins along a": {"Fe1": 0.047, "Fe2": 0.048, "Zr": -0.011, "Ga": -0.003}}}, "structure": {"cell": {"a": 4.793, "b": 3.951, "c": 6.434}, "sites": [["Fe", "2a", 0, 0, 0], ["Fe", "2f", 0.25, 0.5, 0.1145], ["Zr", "2f", 0.25, 0.5, 0.689], ["Ga", "2e", 0.25, 0, 0.3554]], "relaxed_in": "r²SCAN", "starting_structure": "a calculated one from the Alexandria database"}, "ground_state": {"method": "r²SCAN", "program": "dft", "energy_above_hull_meV_per_atom": 107, "magnetic_order": "antiferromagnetic"}, "notes_on_the_results": {"notes": ["Spin–orbit coupling is added to the collinear state by second variation. In r²SCAN the spin moments within atomic spheres are Fe1 ±2.51, Fe2 ±2.27, Zr ±0.33, Ga ±0.05 μB. The magnetic atoms are taken to be those of Fe1 and Fe2.", "The easiest direction is c. Spins along a cost 0.114 meV per magnetic atom more, and along b, the hardest, 0.141. The barrier between the first two is K = 0.60 MJ/m³, to within about 0.06 from the k-points and how they are summed.", "In meV per magnetic atom, the energy along a less that along c is made of +0.217 from spin–orbit coupling in second variation with smearing, +0.022 from removing the smearing and −0.126 from the dipolar fields between the atoms (without a sample's shape). Half the change in each element's spin–orbit energy is Fe +0.200, Zr −0.006, Ga +0.020. That splits what two elements cause together equally between them, and would add up to the first part if second order were exact.", "Orbital moments are means over a site's atoms, projected on orthogonalised (Löwdin) atomic orbitals, in second variation, and positive where parallel to the atom's spin.", "The dipolar part is summed over the spin density of the run without spin–orbit coupling. It leaves out each atom's field on itself, taking an atom to be all the points that lie nearest to it. With touching spheres as the atoms, it would be −0.125 meV per magnetic atom, in place of −0.126.", "In its projected form, r²SCAN sees the spin density only along the direction that is being tested, so a tilt of the spins away from that direction has no exchange field. Symmetry lets the spins cant when they lie along some of these directions. The projected form leaves out the energy of that canting, which can exceed the whole anisotropy, and reverse its sign.", "The finest k-mesh has 5,184 points. The directions' energies are summed on it by tetrahedra, which have no smearing but converge more slowly with the k-mesh. The density, the spin and orbital moments and the elements' shares have a Gaussian smearing of 0.1 eV. The PAW data and the cutoff, of 561 eV, are the defaults of the DFT code."]}, "run_times": {"this_property": ["r²SCAN single point (16 atoms, 192 k-points, spin-polarised): 25 s on 8 vCPUs (Intel Xeon).", "NumPy and SciPy, dipolar sum over the spin density: 5 s on 8 vCPUs (Intel Xeon).", "r²SCAN single point with force-theorem magnetic anisotropy, continued from the converged state, 2 runs (16 atoms, 192 k-points, spin-polarised): 7.5 min (1,536-point k-mesh for the non-self-consistent bands) and 15 min (5,184-point k-mesh for the non-self-consistent bands) on 8 vCPUs (Intel Xeon).", "Together these used 3.1 vCPU-hours."]}}